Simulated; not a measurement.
{"formula": "Ce2SiO4Se", "space_group": "Pbcm", "property": "magnetic ground state among collinear orders", "method": {"name": "r²SCAN+U (U = 1 eV on Ce)", "program": "dft", "known_error": "On oxides and halides of Ce and uranium we have tested it on only two measured magnets, which are too few to give its error."}, "notes": ["The moments are spins alone, and a site's is that within a sphere whose radius is about 0.4 of its atom's shortest bond.", "A label such as Ce1 counts that element's sites, in the structure's order.", "In our tests on UO₂, CeO₂ and CeF₃, the gap in r²SCAN+U was about 1 to 3 eV too narrow (against the measured gaps in Chen and Kaltsoyannis, J. Phys. Chem. C 126, 11426, 2022; Lukens et al., Chemical Science, 2023; and Itoh et al., Journal of Luminescence, 2009)."], "caution": "Some of these results are doubtful; see the notes after them.", "values": {"magnetic_order": "ferromagnetic", "kind_of_order_is_decided_in_this_method": false, "net_moment_μB_per_formula_unit": 2.0, "magnetisation_T": 0.18, "site_moments_μB": {"Ce1": 0.95, "Ce2": 0.96}, "list_of_orders": [{"order": "parallel spins", "energy_meV_per_magnetic_atom": 0}, {"order": "spins opposed in none of the Ce1–Ce2 pairs at 3.86 Å, all of the Ce1–Ce1 pairs at 3.87 Å, none of the Ce1–Ce2 pairs at 4.59 Å, all of the Ce2–Ce2 pairs at 5.93 Å and all at 6.25 Å", "energy_meV_per_magnetic_atom": 0.1}, {"order": "spins opposed in half of the Ce1–Ce2 pairs at 3.86 Å, none of the Ce1–Ce1 pairs at 3.87 Å, none of the Ce1–Ce2 pairs at 4.59 Å, none of the Ce2–Ce2 pairs at 5.93 Å and all at 6.25 Å", "energy_meV_per_magnetic_atom": 0.2}]}, "structure": {"cell": {"a": 6.251, "b": 7.281, "c": 11.154}, "sites": [["Ce", "4c", 0.106, 0.25, 0], ["Ce", "4d", 0.3741, 0.5357, 0.25], ["Si", "4c", 0.611, 0.25, 0], ["O", "8e", 0.2329, 0.5775, 0.0325], ["O", "8e", 0.4515, 0.2324, 0.6162], ["Se", "4d", 0.0797, 0.8956, 0.25]], "relaxed_in": "r²SCAN+U (U = 1 eV on Ce)", "starting_structure": "a measured one from the Crystallography Open Database"}, "ground_state": {"method": "r²SCAN+U", "program": "dft", "energy_above_hull_meV_per_atom": 0}, "notes_on_the_results": {"notes": ["By their coarse meshes of k-points, the list's energies can be several meV off.", "The lowest orders that were compared lie within 1 meV per magnetic atom of each other, so in this method the crystal would order only below about 10 K, if at all, unless other pairs of spins couple more strongly.", "The magnetic order is undecided, since the lowest states are too close to rank with confidence. One of them has a net moment of 1.5 μB per formula unit, and the values are for another. The pairs that Se bridges at over 140° are Ce–Se–Ce at 5.93 to 6.79 Å (144 to 152°).", "This is the lowest state found from 53 collinear starts. The list's distances and energies, per Ce, are from rougher runs with fewer k-points, on the structure relaxed from parallel spins. With the full k-points, and relaxed only where that promised a gain, the best other state (spins opposed in 1/4 of the Ce1–Ce2 pairs at 3.86 Å, half of Ce1–Ce1 at 3.87 Å, 1/4 of Ce1–Ce2 at 4.59 Å, none of Ce2–Ce2 at 5.93 Å and none at 6.25 Å) lies 0.1 meV per Ce higher. In the rougher runs, an opposed order at +0.3 meV per Ce has a gap in r²SCAN+U that is 0.14 eV wider than parallel spins'. The list leaves out further states, from +0.2 up.", "An order of the f orbitals shifts atoms by up to 0.06 Å, which is averaged out in the structure that is given. Before that averaging, Ce1 has 6 O at 2.47 to 2.56 Å.", "The electrons with a U may settle in several states, and this is the lowest that a search found in this cell. The orbitals with a U have less symmetry than the starting structure, and the atoms were free to follow. The moment on Ce is the spin alone, without the orbital moment, which opposes the spin and is usually larger. A run that starts from free atoms' orbitals, with high parallel spins, ends instead in another insulating state. That lies 6 meV per atom above the lowest state that a search of the orbitals finds, with both on a starting guess that a learned potential had relaxed and DFT hadn't."]}}